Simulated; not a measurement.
{"formula": "C6H10Ba2O12S2", "space_group": "P2_1/m", "property": "electric field gradients and quadrupole couplings", "method": {"name": "r²SCAN+rVV10", "program": "dft", "known_error": "In our tests on 74 crystals, 83 quadrupole couplings of various elements lay typically 10% from the measured ones, and within 25% four times in five, though small ones can be far off."}, "notes": ["The gradients are for atoms at rest. Vzz is the tensor's principal value of largest size. A coupling is the size of eQVzz/h, for the isotope's tabulated quadrupole moment Q (Stone, IAEA, INDC(NDS)-0833, 2021). A site's number counts its element's sites in the structure's order.", "Our tests had no ²H. Where water or a CH₃, NH₃ or NH₄ group turns, a measured coupling is an average, and can be far smaller.", "The remaining notes are on the crystal's structure and ground state.", "The gap in r²SCAN+rVV10 is typically 20 to 30% too narrow, by our tests."], "caution": "Some of these results are doubtful; see the notes after them.", "values": {"sites": {"Ba": {"Vzz_1e21_V_per_m2": 6.21, "asymmetry": 0.55, "isotope": "137Ba", "quadrupole_coupling_size_MHz": 35.4, "highest_NQR_line_MHz": 18.6}, "H1": {"Vzz_1e21_V_per_m2": 2.83, "asymmetry": 0.05, "isotope": "2H", "quadrupole_coupling_size_MHz": 0.196, "highest_NQR_line_MHz": 0.149}, "H2": {"Vzz_1e21_V_per_m2": 2.93, "asymmetry": 0.1, "isotope": "2H", "quadrupole_coupling_size_MHz": 0.203, "highest_NQR_line_MHz": 0.157}, "H3": {"Vzz_1e21_V_per_m2": 4.11, "asymmetry": 0.11, "isotope": "2H", "quadrupole_coupling_size_MHz": 0.284, "highest_NQR_line_MHz": 0.221}, "H4": {"Vzz_1e21_V_per_m2": 3.91, "asymmetry": 0.13, "isotope": "2H", "quadrupole_coupling_size_MHz": 0.27, "highest_NQR_line_MHz": 0.211}, "H5": {"Vzz_1e21_V_per_m2": 2.52, "asymmetry": 0.15, "isotope": "2H", "quadrupole_coupling_size_MHz": 0.174, "highest_NQR_line_MHz": 0.137}, "H6": {"Vzz_1e21_V_per_m2": 4.25, "asymmetry": 0.08, "isotope": "2H", "quadrupole_coupling_size_MHz": 0.293, "highest_NQR_line_MHz": 0.226}, "C1": {"Vzz_1e21_V_per_m2": 3.26, "asymmetry": 0.23}, "C2": {"Vzz_1e21_V_per_m2": 1.04, "asymmetry": 0.07}, "C3": {"Vzz_1e21_V_per_m2": -2.87, "asymmetry": 1.0}, "C4": {"Vzz_1e21_V_per_m2": 1.76, "asymmetry": 0.26}, "O1": {"Vzz_1e21_V_per_m2": -14.6, "asymmetry": 0.77, "Vzz_axis": "at 87° to the line to its nearest atom, an H", "isotope": "17O", "quadrupole_coupling_size_MHz": 9.06, "highest_NQR_line_MHz": 2.49}, "O2": {"Vzz_1e21_V_per_m2": 13.4, "asymmetry": 0.67, "Vzz_axis": "towards a neighbouring C", "isotope": "17O", "quadrupole_coupling_size_MHz": 8.32, "highest_NQR_line_MHz": 2.33}, "O3": {"Vzz_1e21_V_per_m2": 12.4, "asymmetry": 0.14, "Vzz_axis": "towards a neighbouring S", "isotope": "17O", "quadrupole_coupling_size_MHz": 7.67, "highest_NQR_line_MHz": 2.29}, "O4": {"Vzz_1e21_V_per_m2": 12.6, "asymmetry": 0.11, "Vzz_axis": "towards a neighbouring S", "isotope": "17O", "quadrupole_coupling_size_MHz": 7.8, "highest_NQR_line_MHz": 2.34}, "O5": {"Vzz_1e21_V_per_m2": 12.2, "asymmetry": 0.13, "Vzz_axis": "towards a neighbouring S", "isotope": "17O", "quadrupole_coupling_size_MHz": 7.56, "highest_NQR_line_MHz": 2.26}, "O6": {"Vzz_1e21_V_per_m2": -13.5, "asymmetry": 0.91, "Vzz_axis": "at 90° to the line to its nearest atom, an H", "isotope": "17O", "quadrupole_coupling_size_MHz": 8.34, "highest_NQR_line_MHz": 2.24}, "S": {"Vzz_1e21_V_per_m2": -2.32, "asymmetry": 0.41, "isotope": "33S", "quadrupole_coupling_size_MHz": 3.89, "highest_NQR_line_MHz": 2.0}}}, "structure": {"cell": {"a": 5.591, "b": 16.729, "c": 7.71, "beta": 93.78}, "sites": [["Ba", "4f", 0.1677, 0.0304, 0.2837], ["H", "2e", 0.4884, 0.25, 0.8556], ["H", "2e", 0.7731, 0.25, 0.4448], ["H", "4f", 0.1698, 0.6414, 0.9647], ["H", "4f", 0.2585, 0.6647, 0.789], ["H", "4f", 0.3486, 0.627, 0.5561], ["H", "4f", 0.4246, 0.1804, 0.4517], ["C", "2e", 0.3291, 0.25, 0.7675], ["C", "2e", 0.9245, 0.25, 0.5389], ["C", "4f", 0.0161, 0.176, 0.5965], ["C", "4f", 0.2277, 0.1776, 0.7118], ["O", "4f", 0.1136, 0.6515, 0.8454], ["O", "4f", 0.0843, 0.6087, 0.4563], ["O", "4f", 0.1702, 0.0607, 0.9249], ["O", "4f", 0.3404, 0.0278, 0.6551], ["O", "4f", 0.4192, 0.6007, 0.1258], ["O", "4f", 0.4964, 0.6453, 0.6261], ["S", "4f", 0.3388, 0.0871, 0.7975]], "relaxed_in": "r²SCAN+rVV10", "starting_structure": "a measured one from the Crystallography Open Database"}, "ground_state": {"method": "r²SCAN+rVV10", "program": "dft", "energy_above_hull_meV_per_atom": 148, "magnetic_order": "none"}, "notes_on_the_results": {"notes": ["By Löwdin's projections, O1's p orbital along the axis of Vzz holds 1.93 electrons, and the two across it 1.56 each on average; O2's p orbital along the axis of Vzz holds 1.40 electrons, and the two across it 1.74 each on average; O6's p orbital along the axis of Vzz holds 1.90 electrons, and the two across it 1.56 each on average. These counts move charge from anions to cations, so they compare only between sites with like neighbours, and to about 0.03 electron. In our tests such counts followed large changes of a gradient, but not always those of about 10%.", "Where the asymmetry is near 1, Vzz's sign and axis say little.", "The remaining notes are on the crystal's structure and ground state.", "The crystal's relaxation moved far from the starting structure."]}, "run_times": {"this_property": ["r²SCAN+rVV10 single point with electric field gradients (64 atoms, 56 k-points): 29 s on 16 vCPUs (AMD EPYC).", "r²SCAN+rVV10 single point (64 atoms, 56 k-points): 46 s on 16 vCPUs (AMD EPYC).", "Together these used 20 vCPU-minutes."]}}